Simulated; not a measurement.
{"film": "amorphous Ga–Zn oxide (Ga:Zn = 1:2)", "defect": "one added H", "method": "Plane-wave PAW DFT in VASP 6.6.1, with the potentials In_d, Ga_d_GW, Zn, O and H, at 450 eV, in a periodic amorphous cell of about 72 metal atoms, made self-consistent at the one k-point (¼, ¼, ¼). Each run begins with a rough one in PBEsol, which in a charged cell gives a BRMIX warning, as it starts from neutral atoms. Every run is a single point at a structure that r²SCAN relaxed in our DFT code, in a cell that a learned potential had quenched. A defect's structure is a minimum from a search about one site. It needn't be the lowest there, nor its charge the stable one. The cell has one defect for about 100 O, and a uniform background cancels any charge. Its O are matched to the perfect film's by the least movement, which also names any vacant site, and a distance from the defect is from the nearest of that site and its H. r²SCAN and LAK are meta-GGAs, and HSE06 is a screened hybrid. A shift is a core electron's binding energy, as XPS sees it, less its element's mean in the perfect cell. An initial-state shift has no hole, and is that of the depth of r²SCAN's 1s level, for the metals too. A shift with the hole comes from the cost in total energy of taking an electron from one atom's O 1s, In 3d, Ga 2p or Zn 2p shell and out of the cell, while the valence electrons relax, without spin, and the atoms and the other core electrons are held. That cost less the 1s level's depth is set against its mean over eight O, or two atoms of that metal, drawn at random from the perfect cell, and the difference is added to the initial-state shift. A defect's cell is aligned with the perfect one on the levels of the half of the atoms that lie furthest from the defect. The atoms described are any hydroxyl's O, the nearest metal to any H on metal and, where electrons are trapped, the nearby metal or pair of metals whose spheres gain most s electrons in r²SCAN. Beside an H, those must also match the metals that hold the electrons in our DFT code. If that leaves no O or no metal, the most changed one is added, which is that within 4 Å whose 1s level the defect moves most, up or down. In, Ga and Zn count as bonded to O within 2.65, 2.35 and 2.5 Å, and to H within 2.45, 2.2 and 2.25, and H to O within 1.3.", "film's_making": "The film is modelled by 7 cubic, periodic and stoichiometric cells of 156 atoms, with no surface and no hydrogen of their own. A learned potential cooled each from a melt, at 30 K/ps from 1,900 to 700 K, at no pressure. Most compositions were cooled more slowly, but those like this one then tend to crystallise. 1 more of this film's cells was dropped for beginning to crystallise. r²SCAN relaxed the cells to zero pressure, though a cube keeps a shear stress of about 1 GPa, and aged them: it put a vacancy (neutral, and +2) or a proton at each O, or a hydride beside each metal atom, relaxed, undid that and relaxed again, and kept any form that was over 0.04 eV lower with no O–O or metal–metal bond. A wider search can still find lower ones. A sputtered or ALD film isn't made so, and its structure may differ.", "known_errors": "An initial-state shift can have the wrong sign beside a defect: in our first 450 or so defects, r²SCAN's hole added 0.4 to 1.0 eV at a hydroxyl, and took 0.3 to 1.0 eV from a metal with trapped electrons, 0.2 ± 0.1 from a hydride's metal and 0.1 ± 0.2 from an O beside a vacancy. Beside a charged defect that was alone, with no free carriers, the shifts would be roughly 0.2 eV higher for each positive charge and lower for each negative one, which can be 100% of them, and that isn't added. The few drawn atoms leave the zero of the shifts with a hole unsure by about 0.04 eV, or 8% of a shift of 0.5 eV. In five defects' cells, a cutoff of 600 eV or four k-points moved r²SCAN's shifts by at most 0.01 eV, or 2% of their mean size. Between gases, such shifts were within about 5% of those of PySCF with all electrons, though each metal had only two or three gases. No larger cell was tried, and no second code has repeated a film.", "lab_check": "Against hydroxyls' measured O 1s shifts in eight crystalline hydroxides and oxyhydroxides, r²SCAN's were 14% (0.16 eV) off on average, mostly too small, which passes our bar of 25%. LAK's and HSE06's were 12% off. In amorphous InGaZnO₄, ZnGa₂O₄ and ZnAl₂O₄, seven separations of O 1s from a metal's line, less the same in that metal's own oxide, were 92% (0.23 eV) off in r²SCAN, which misses that bar, though the sources themselves scatter by 0.1 to 0.3 eV. The shifts of metal–metal bonds in GaSe and InSe had the right sign and were 33% too small, but are too few for a test. No shift at a vacancy or a hydride was checked.", "series": "XPS shifts: added H atoms in amorphous Ga–Zn oxide (Ga:Zn = 1:2)", "cell": {"name": "cell 6, site 147", "atoms_with_no_defect": "Ga24 Zn48 O84", "side_Å": 12.54, "film's_density_g/cm³": 5.14}, "charge": "−1", "hydrogen_is": "H on metal", "atoms_within_4_Å_of_the_defect_or_described_below,_by_their_numbers_in_this_cell,_xyz_in_Å": "H 156: 0.00 0.00 0.00; Zn 26: 0.57 -1.44 -0.55; Zn 68: -0.63 1.30 -0.82; Zn 35: -0.17 1.00 2.05; Zn 54: -2.29 -0.80 0.42; O 153: -1.41 -0.45 2.11; O 125: 2.53 -0.68 -0.24; O 142: 0.74 -2.18 1.32; O 133: 1.02 2.03 -1.37; O 81: -2.47 0.78 -0.79; O 84: -0.62 2.52 0.85; O 104: -1.56 -2.07 -0.90; Ga 21: 2.22 -1.03 1.58; O 147: 1.68 0.50 2.39; Zn 48: 2.79 1.17 -0.86; Zn 64: -0.89 -1.67 -2.66; O 132: 1.04 -2.27 -2.27; Zn 57: 1.13 3.31 0.51; Ga 16: -0.77 -1.97 2.91", "about_this_form": ["The perfect film here is a lower form of the cell, to which the search for this defect led, though the drawn atoms are the first form's.", "This form came from a search for H on metal, which usually isn't the lowest at this charge: in r²SCAN a hydroxyl beside a metal–metal bond is often lower."], "atoms": [{"line": "O 1s of atom 104", "is": "the most changed O within 4 Å", "neighbours_(and_how_many_O_each_metal_has)": "Zn at 1.93 Å (4 O), Zn at 1.97 Å (4 O), Zn at 2.14 Å (5 O), Zn at 2.24 Å (4 O)", "from_the_defect_Å": 2.74, "in_the_perfect_film": "Zn at 1.91 Å (4 O), Zn at 1.92 Å (4 O), Zn at 2.05 Å (4 O), Zn at 2.06 Å (4 O)", "moved_from_there_Å": 1.36, "initial-state_shift_in_r²SCAN_eV": -0.56, "of_which_the_change_from_the_perfect_film_eV": -0.47, "shift_with_the_hole_eV": {"r²SCAN": -1.01, "LAK": -1.04, "HSE06": -1.07}}, {"line": "Zn 2p of atom 26", "is": "the nearest metal to an H on metal", "neighbours": "O at 1.97, 2.02, 2.13 and 2.24 Å; H at 1.64 Å; nearest metal Zn at 2.57 Å", "from_the_defect_Å": 1.64, "in_the_perfect_film": "O at 1.92, 1.96, 1.97 and 1.99 Å; nearest metal Zn at 2.65 Å", "moved_from_there_Å": 0.28, "initial-state_shift_in_r²SCAN_eV": 0.26, "of_which_the_change_from_the_perfect_film_eV": 0.29, "shift_with_the_hole_eV": {"r²SCAN": -0.12, "LAK": -0.14, "HSE06": -0.18}}], "other_atoms_within_4_Å": {"columns": "the atom (and its neighbours), its distance from the defect in Å, its initial-state shift in r²SCAN, and the change in that from the perfect film, in eV", "rows": ["Zn 68 (3 O and 1 H, was 4 O) 1.66 0.56 0.07", "Zn 35 (4 O) 2.29 -0.55 -0.06", "Zn 54 (4 O) 2.47 -0.37 -0.28", "O 153 (GaZn2) 2.58 -0.78 -0.13", "O 125 (GaZn3) 2.63 -0.17 -0.34", "O 142 (Ga2Zn2) 2.65 -0.32 -0.13", "O 133 (Zn4) 2.66 -0.31 -0.20", "O 81 (Zn4) 2.71 0.12 0.23", "O 84 (GaZn3) 2.73 0.31 -0.08", "Ga 21 (4 O) 2.92 -0.48 -0.15", "O 147 (GaZn2) 2.96 -0.52 -0.14", "Zn 48 (5 O) 3.14 -0.19 0.03", "Zn 64 (4 O) 3.26 0.35 0.15", "O 132 (Zn4) 3.38 -0.19 0.02", "Zn 57 (5 O) 3.54 -0.13 -0.14", "Ga 16 (5 O) 3.60 -0.12 -0.02"]}, "initial-state_shifts_in_r²SCAN_of_the_cell's_84_O": {"mean_change_from_the_perfect_film_of_the_9_within_4_Å_eV": -0.14, "greatest_eV": {"here": 1.26, "at_the_same_sites_in_the_perfect_film": 1.26}, "number_over_+0.8_eV": {"here": 2, "at_the_same_sites_in_the_perfect_film": 2}}, "rough_addition_to_the_shifts_beside_the_defect_if_it_were_alone,_with_no_background_or_free_carriers,_as_a_point_charge_in_the_film's_calculated_static_permittivity_eV": -0.25, "mean_seconds_for_one_hole_on_16_vCPUs,_with_the_last_two_starting_from_r²SCAN's_orbitals": {"the start in PBEsol": 230, "r²SCAN": 282, "LAK": 290, "HSE06": 2234}, "run_times": ["r²SCAN ground state, with core levels and field gradients, in VASP, 2 runs (156 to 157 atoms): 408 to 489 s each on 16 vCPUs (AMD EPYC, Intel Xeon).", "single points with a core hole in r²SCAN, then LAK, then HSE06, in VASP, 2 runs (157 atoms): 3,035 to 3,040 s each on 16 vCPUs (AMD EPYC).", "LAK ground state, with core levels and field gradients, in VASP (157 atoms): 488 s on 16 vCPUs (AMD EPYC).", "HSE06 ground state, with core levels and field gradients, in VASP (157 atoms): 2,622 s on 16 vCPUs (Intel Xeon)."]}